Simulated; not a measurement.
{"formula": "Zr2Ti4Ga3C3", "space_group": "C2/c", "property": "plasma frequency and Fermi velocity", "method": {"name": "r²SCAN", "program": "The DFT code and BoltzTraP2 26.3.1", "known_error": "In our tests on 28 metals, its plasma frequencies missed the measured ones by 13% in the median and were mostly too high, most of all in the magnets Fe and FeSn, at 1.7 and 2.6 times the measured."}, "notes": ["BoltzTraP2 interpolated the bands from 1214 irreducible k-points. The sums over the Fermi surface are at 300 K, without spin–orbit coupling. The plasma frequency is Drude's, unscreened. All electrons are taken to have one mean free path λ, which isn't calculated. Correlations that make electrons heavier are left out."], "structure": {"cell": {"a": 9.424, "b": 5.44, "c": 13.816, "beta": 103.16}, "sites": [["Zr", "8f", 0.0473, 0.082, 0.8957], ["Ti", "8f", 0.1102, 0.4127, 0.0808], ["Ti", "8f", 0.2251, 0.4183, 0.4192], ["Ga", "4e", 0, 0.4703, 0.25], ["Ga", "8f", 0.2228, 0.1388, 0.2503], ["C", "4c", 0.25, 0.25, 0], ["C", "8f", 0.0844, 0.2532, 0.5001]], "relaxed_in": "r²SCAN", "starting_structure": "a calculated one from the Open Quantum Materials Database"}, "values": {"plasma_frequency_eV": 3.13, "rms_fermi_velocity_1e5_m_per_s": 3.74, "resistivity_times_mean_free_path_1e-16_ohm_m2": 19.5, "lowest_plasma_frequency_eV": 1.46, "highest_plasma_frequency_eV": 3.71, "resistivity_times_mean_free_path_along_best_axis_1e-16_ohm_m2": 14.2, "resistivity_times_mean_free_path_along_worst_axis_1e-16_ohm_m2": 74.8}, "ground_state": {"method": "r²SCAN", "program": "dft", "energy_above_hull_meV_per_atom": 3, "magnetic_order": "none"}, "notes_on_the_results": {"notes": ["The plasma frequency is 3.71 eV along b, 3.67 along a and 1.46 normal to the ab plane, with a root mean square of 3.13. On their own k-mesh, these sums have 0.39 states per eV and atom at the Fermi level.", "The resistivity times λ is 14.2 × 10⁻¹⁶ Ω m² along b, 14.2 along a and 74.8 normal to the ab plane, with a harmonic mean of 19.5."]}, "run_times": {"this_property": ["r²SCAN single point with band energies, 8 runs (24 atoms, 147 k-points): from 26 s (bands at 70 k-points) to 83 s (bands at 320 k-points) on 16 vCPUs (AMD EPYC), summing to 7.7 min.", "BoltzTraP2, band interpolation and Boltzmann transport, 4 runs (24 atoms): from 3 s (7 bands, 164 irreducible k-points) to 8 s (7 bands, 1,214 irreducible k-points) on 4 vCPUs (AMD EPYC), summing to 19 s.", "Together these used 2.1 vCPU-hours."]}}